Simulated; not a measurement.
{"formula": "LuPd2Si2", "space_group": "I4/mmm", "property": "optical response and colour of a metal", "method": {"name": "r²SCAN", "program": "dft", "known_error": "In our tests on 21 metals, its reflectance near 633 nm missed the measured one by 4 percentage points in the median, but by 19 to 28 in copper, TiN and AuAl₂, and in an earlier test by 38 in VN."}, "notes": ["The spectrum is that of independent particles, without local fields or spin–orbit coupling. The free electrons' damping isn't calculated, but taken as 0.1 eV. The transitions between bands are smeared by 0.1 eV, and their lifetimes, which would smooth peaks and dips, are left out.", "A reflectance is a flat surface's at normal incidence, and the colour is that of its mirror reflection in daylight. They and ε are means over polarisations. The film is free-standing and has that mean ε, and the sunlight is AM1.5G. The sphere is far smaller than the wavelength, and a value for a range is a mean over photon energy.", "The lowest plasmon is taken as the first energy at which ε₁ rises through zero with an ε₂ under 2, or under 5 if that zero is sharp. The strongest peak of energy loss can lie far higher. Over 8 eV ε₁ often grazes zero, so the plasmon can be many eV wide, and another zero could have counted. Its energy hasn't been tested against measurement."], "structure": {"cell": {"a": 4.077, "c": 9.932}, "sites": [["Lu", "2a", 0, 0, 0], ["Pd", "4d", 0, 0.5, 0.25], ["Si", "4e", 0, 0, 0.385]], "relaxed_in": "r²SCAN", "starting_structure": "a calculated one from the Materials Project"}, "values": {"unscreened_plasma_energy_of_free_electrons_eV": 5.62, "least_unscreened_plasma_energy_over_polarisations_eV": 4.78, "polarisation_of_plasmon_and_onset": "along c", "lowest_plasmon_eV": 16.61, "interband_onset_eV": null, "reflectance_percent": {"450 nm": 44, "550 nm": 53, "633 nm": 59, "650 nm": 60}, "permittivity_at_633_nm": {"ε1": -5.6, "ε2": 12}, "interband_ε2": {"0.5 eV": 34, "0.75 eV": 32, "1 eV": 31, "1.25 eV": 23, "1.5 eV": 16, "2 eV": 12, "3 eV": 7.7, "5 eV": 7.6}, "plasmonic_quality_−ε1/ε2_at_633_nm": 0.45, "colour_CIELAB": {"L*": 78, "a*": 3, "b*": 10, "C*": 11}, "sunlight_absorbed_by_an_opaque_piece_percent": 39, "daylight_through_a_10_nm_film_percent": 40, "width_of_hyperbolic_range_eV": 0.0, "absorption_of_a_small_sphere_in_water_um2_per_um3": {"400 to 700 nm": 26, "700 to 1350 nm": 5.5}, "mean_interband_ε2_from_800_to_2500_nm": 27}, "ground_state": {"method": "r²SCAN", "program": "dft", "energy_above_hull_meV_per_atom": 0, "magnetic_order": "none"}, "notes_on_the_results": {"notes": ["The free electrons' plasma energy is 5.62 eV (4.8 across c and 7.0 along c). The plasmon is given for light polarised along c, where the crystal conducts best. That polarisation's ε₁ first rises through zero at 3.06 eV, but with an ε₂ of 4.1 that is too damped to count as a plasmon. With such a loss a zero counts only if its width is under a fifth of its energy, and this one's width is 0.98 eV. The lowest zero that is sharp, or has little loss, is the plasmon at 16.61 eV.", "Up to 8 eV, the mean ε₂ of the transitions between bands has a local peak of 9.6 at 3.5 eV. For light polarised along c, the ε₂ of the transitions between bands is already over 1 at 0.3 eV, the lowest energy that is looked at, so no onset is given. A clear window, in which it stays under 1 just above the plasmon, is looked for only where the plasmon lies under 5 eV.", "At 633 nm, by axis, ε is −3.0 + 14i across c and −11 + 8.6i along c. Depending on the polarisation, it reflects 53% across c and 72% along c, a contrast of 19 points.", "Between 0.5 and 5 eV, a small sphere of it in water absorbs with its most prominent peak at 2.80 eV, where its cross-section for each volume is 37 μm² per μm³ and ε is −2.3 + 4.1i for the polarisation that absorbs most. By 5 eV that cross-section has risen further, to 53. The sphere's plasmon needs ε₁ near −3.5 and a small ε₂.", "From 6.04 eV to 8 eV, the highest that is looked at, ε₁ is negative for one polarisation and positive for another, and that is the widest of several such stretches. But to count as hyperbolic it has to be larger in size than ε₂ in both, and no such range is 0.05 eV wide. Within that stretch it comes nearest at 6.26 eV, where ε is 0.80 + 6.2i across c and −1.0 + 8.1i along c."]}, "run_times": {"this_property": ["r²SCAN single point with independent-particle optics (5 atoms, 864 k-points, 41 empty bands): 3.8 min on 4 vCPUs (AMD EPYC)."]}}